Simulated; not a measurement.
{"material": "amorphous SiO₂/largely crystalline HfO₂ with an oxide layer of 50% In and 50% Nb, at 10.9×10¹⁴ cations/cm²", "family": "thinner and thicker dipole layers between amorphous silica and largely crystalline hafnia", "design": {"dopant": "Nb", "codopant": "In", "share": 50, "cations": 12}, "added_cations_1e14_per_cm2": {"In": 5.44, "Nb": 5.44}, "method": "Learned potentials made this structure. NEP89 quenched the two films, and PET-MAD relaxed them, and then, with every mass set to 25 u, melted the middle of the stack at 5000 K, held it at 3200 K for 4.5 ps, cooled it to 1400 K in 9 ps and then to 100 K, and relaxed it. r²SCAN at 500 eV (PAW, Γ point, dipole correction) then relaxed it for up to 12 steps, towards 0.12 eV/Å. Atoms tagged 0 stayed where the potentials put them, and those tagged 2 moved as one body. The undoped stacks' and crystalline oxides' values were calculated beforehand in the DFT code, with the same PAW files. A threshold shift is the vacuum step of a blank, which is the same stack with a layer of HfO₂, less this stack's. The blank's layer has as many cations as this one. What HSE06 adds to the blank is taken from a blank with eight. No cell was tested for whether bonds still join the silica to the hafnia.", "check_against_measurements": "At this dose the method failed its check. With La, Al and Y, mean shifts from the blank were 0.37 V off, where predicting no shift gives 0.29, though the three came out in the measured order. From the stack with no layer, which wasn't the check's zero, they were 0.20 V off. The measured values were interpolated or scaled from other doses, and the other elements and quantities are unchecked at this one. No measured shift was compared for In. No measured shift was compared for Nb.", "limits": "There is no silicon channel, gate metal or fixed charge, and the layer was put at the interface by hand. The potentials have no explicit long-range electrostatics. PET-MAD's energies favour large dipoles more than r²SCAN's do, so it probably exaggerates differences between layers. The slab's free faces can set its gap. The melt's height is fixed by an assumed volume for each oxide, which the added thickness mostly repeats.", "note": "This is one small glass. Its step scatters from glass to glass by 0.6 to 1.2 V, depending on the layer, so only the mean of many is a prediction. A state's shares are as the DFT code divides it among the atoms, and another division would give other shares.", "zero_of_the_shifts": "The blank only adds HfO₂ to HfO₂, which should shift nothing, yet its vacuum step lies 0.41 ± 0.05 V from that of the stack with no layer, for an unknown cause. So the zero of these shifts is unsure by about that much, and those from the blank were mostly more negative than the measured ones. This layer's mean shift is negative from the blank and positive from the stack with no layer, so the calculation doesn't show which way it moves a threshold.", "threshold_shift_of_all_cells_V": {"mean": -0.185, "standard_error": 0.071, "cells": 127, "mean_from_the_stack_with_no_layer": 0.226}, "r2SCAN": {"vacuum_step_hafnia_less_silica_eV": -1.201, "slab_gap_eV": 3.103, "highest_filled_state_shares": {"O": 0.94, "Si": 0.0, "Hf": 0.05, "In": 0.01, "Nb": 0.0}, "lowest_empty_state_shares": {"O": 0.42, "Si": 0.01, "Hf": 0.03, "In": 0.2, "Nb": 0.34}, "threshold_shift_V": -0.472, "largest_force_left_eV_per_angstrom": 0.118, "dopants": {"In": {"effective_coordination_number": 4.61, "oxygen_bond_angstrom": 2.104, "share_of_its_oxygens_on_Si": 0.23, "share_of_its_oxygens_on_Hf": 0.62}, "Nb": {"effective_coordination_number": 4.46, "oxygen_bond_angstrom": 1.903, "share_of_its_oxygens_on_Si": 0.2, "share_of_its_oxygens_on_Hf": 0.48}}, "Si_O_Si_bridges": 43, "oxygens_on_one_Si": 10, "O_O_bonds": 0}, "structure_from_the_learned_potentials": {"cell_angstrom": [10.5, 10.5, 31.0], "elements": "O O O O O Si Si O Si Si Si Si O O O O O O Si O O O Si O Si Si O Si Si O O O O O O Si O O O O Si O O O O Si Si Si O O O Si Si Si O O O O O O O Si O O O Si O O Si Si O O Hf O O O Hf Hf O O O O Hf O O Hf O O Hf O Hf O O O Hf O O O O O Hf Hf O O O O O O O Hf O O O O O O O Hf Hf Hf Hf O O O O O Hf O O Hf Hf O O Hf Hf O O Hf Hf O Hf Hf O O In In O O In O O O O O Nb Nb O O O O O Nb O Nb O O O O O In Nb In O Nb O O O O O In", "tags": "000111011101001011000011101100111010001100010100101011000010011110001111122112112121112111222211122221122222211211121122211122222212112112111221111111111111111111111111111111111111", "positions_angstrom": [[0.65, 7.372, 8.679], [7.923, 1.244, 8.908], [8.606, 9.774, 5.894], [9.894, 6.402, 12.312], [2.365, 0.38, 11.458], [8.342, 6.408, 9.839], [7.054, 9.508, 6.337], [8.117, 2.352, 15.801], [7.815, 2.89, 9.256], [5.597, 8.331, 13.317], [3.577, 5.791, 7.269], [2.82, 1.039, 12.85], [9.646, 9.429, 8.202], [1.666, 3.479, 5.342], [8.917, 7.886, 10.139], [0.365, 2.667, 7.441], [9.586, 2.247, 13.084], [7.304, 5.889, 11.016], [6.63, 6.561, 7.072], [2.725, 1.775, 6.964], [2.504, 6.864, 6.67], [7.392, 6.573, 8.517], [0.434, 3.1, 13.362], [7.194, 5.557, 14.196], [6.037, 4.875, 10.746], [6.426, 0.661, 8.645], [5.456, 0.665, 9.887], [9.065, 1.724, 11.64], [10.016, 9.482, 6.634], [9.395, 3.806, 5.57], [8.631, 2.971, 10.655], [9.682, 5.437, 9.982], [7.223, 8.112, 13.023], [0.58, 0.2, 6.451], [3.242, 3.856, 11.085], [1.262, 1.297, 7.454], [8.175, 3.65, 7.883], [7.003, 2.709, 5.643], [6.425, 3.749, 9.638], [5.005, 9.119, 12.064], [0.353, 3.848, 6.294], [1.536, 0.612, 8.882], [5.041, 6.431, 7.361], [10.382, 1.139, 10.898], [3.737, 4.37, 6.524], [4.344, 10.273, 15.212], [5.783, 1.675, 5.953], [3.136, 2.977, 5.959], [9.041, 8.858, 17.037], [4.432, 2.27, 5.226], [5.725, 4.024, 12.11], [7.929, 3.869, 6.296], [3.122, 5.308, 10.292], [1.126, 0.26, 10.415], [6.676, 9.743, 7.91], [6.801, 7.912, 6.168], [5.627, 1.62, 7.587], [6.175, 0.134, 5.511], [4.702, 5.788, 10.464], [0.434, 5.36, 6.911], [0.163, 8.031, 6.217], [10.217, 8.492, 9.381], [0.646, 9.221, 10.459], [5.523, 9.331, 14.599], [3.205, 0.028, 14.034], [0.928, 6.899, 7.123], [2.892, 5.455, 8.701], [7.207, 5.324, 6.186], [4.185, 3.528, 12.373], [0.235, 5.467, 11.276], [1.754, 5.981, 10.903], [1.193, 8.779, 16.992], [10.262, 2.627, 20.145], [1.544, 0.174, 23.762], [10.288, 8.279, 25.772], [6.967, 1.388, 22.092], [8.479, 5.18, 21.709], [3.291, 1.59, 24.245], [8.824, 9.283, 19.754], [3.203, 9.296, 21.889], [6.793, 0.221, 25.716], [10.173, 0.913, 17.41], [10.289, 6.839, 24.248], [10.498, 3.602, 18.24], [3.378, 4.001, 21.885], [6.784, 2.588, 20.336], [5.04, 7.954, 23.958], [1.488, 6.167, 16.469], [1.462, 10.433, 21.599], [3.027, 1.392, 18.524], [5.041, 9.427, 25.347], [8.552, 5.425, 23.762], [3.291, 0.221, 25.718], [8.538, 7.951, 23.96], [3.44, 2.512, 20.062], [5.177, 1.326, 20.284], [10.187, 4.013, 21.675], [6.787, 8.28, 25.774], [5.04, 2.705, 23.954], [6.792, 5.47, 25.717], [5.041, 4.176, 25.345], [1.598, 4.968, 21.73], [3.116, 1.318, 21.836], [10.294, 5.47, 25.722], [3.291, 5.472, 25.72], [3.292, 8.281, 25.772], [8.552, 0.174, 23.762], [1.543, 5.424, 23.762], [10.293, 0.219, 25.72], [10.378, 7.714, 20.436], [4.57, 6.049, 16.271], [8.541, 2.702, 23.96], [3.32, 6.559, 22.106], [10.36, 6.532, 22.112], [1.601, 6.282, 20.178], [1.54, 7.952, 23.961], [5.083, 3.883, 19.944], [3.304, 7.789, 20.451], [3.289, 6.841, 24.247], [6.788, 6.841, 24.248], [1.541, 9.426, 25.347], [6.737, 6.526, 22.147], [10.166, 6.737, 18.552], [1.62, 3.538, 20.186], [5.046, 0.178, 23.761], [10.293, 3.029, 25.769], [8.541, 9.425, 25.347], [6.789, 3.031, 25.771], [1.544, 2.702, 23.958], [1.543, 4.175, 25.347], [8.595, 0.037, 21.604], [3.293, 3.03, 25.771], [6.888, 9.412, 21.756], [5.069, 5.093, 21.737], [6.79, 1.592, 24.246], [8.504, 1.387, 19.918], [10.263, 9.249, 21.838], [8.544, 4.176, 25.346], [4.999, 10.373, 21.625], [4.925, 8.967, 20.122], [10.29, 7.331, 16.587], [10.292, 1.589, 24.245], [5.042, 5.426, 23.761], [8.314, 4.138, 19.783], [1.681, 10.478, 18.073], [2.984, 7.636, 16.545], [7.144, 0.243, 17.3], [9.431, 7.466, 14.742], [6.745, 7.896, 20.365], [0.355, 3.737, 14.822], [1.59, 8.907, 19.935], [3.666, 9.539, 16.457], [3.323, 4.272, 18.22], [4.25, 1.876, 12.53], [5.26, 5.22, 14.715], [8.411, 6.752, 13.46], [7.12, 7.286, 18.383], [0.842, 0.911, 19.913], [8.544, 6.638, 20.336], [5.012, 1.164, 15.629], [1.764, 2.149, 13.302], [8.733, 10.3, 18.048], [8.943, 5.611, 16.736], [6.474, 2.047, 16.534], [3.544, 7.057, 18.435], [7.882, 0.707, 11.954], [6.456, 2.489, 18.26], [0.511, 4.105, 12.086], [5.769, 3.691, 15.585], [9.95, 2.912, 16.418], [4.745, 5.443, 18.386], [5.944, 0.36, 11.761], [5.048, 6.347, 20.133], [8.155, 5.76, 18.401], [6.804, 3.981, 21.874], [3.829, 4.328, 13.735], [6.461, 4.925, 17.87], [10.25, 1.369, 22.092], [4.934, 6.914, 13.678], [1.393, 5.155, 18.334]]}, "structure_after_r2SCAN": {"cell_angstrom": [10.5, 10.5, 31.0], "elements": "O O O O O Si Si O Si Si Si Si O O O O O O Si O O O Si O Si Si O Si Si O O O O O O Si O O O O Si O O O O Si Si Si O O O Si Si Si O O O O O O O Si O O O Si O O Si Si O O Hf O O O Hf Hf O O O O Hf O O Hf O O Hf O Hf O O O Hf O O O O O Hf Hf O O O O O O O Hf O O O O O O O Hf Hf Hf Hf O O O O O Hf O O Hf Hf O O Hf Hf O O Hf Hf O Hf Hf O O In In O O In O O O O O Nb Nb O O O O O Nb O Nb O O O O O In Nb In O Nb O O O O O In", "tags": "000111011101001011000011101100111010001100010100101011000010011110001111122112112121112111222211122221122222211211121122211122222212112112111221111111111111111111111111111111111111", "positions_angstrom": [[0.65, 7.372, 8.679], [7.923, 1.244, 8.908], [8.606, 9.774, 5.894], [9.822, 6.32, 12.348], [2.304, 0.412, 11.485], [8.326, 6.393, 9.846], [7.054, 9.508, 6.337], [8.024, 2.463, 15.882], [7.789, 2.895, 9.252], [5.545, 8.337, 13.305], [3.577, 5.791, 7.269], [2.771, 1.06, 12.879], [9.646, 9.429, 8.202], [1.666, 3.479, 5.342], [8.922, 7.864, 10.146], [0.365, 2.667, 7.441], [9.546, 2.215, 13.084], [7.268, 5.878, 11.003], [6.63, 6.561, 7.072], [2.725, 1.775, 6.964], [2.504, 6.864, 6.67], [7.392, 6.573, 8.517], [0.375, 3.092, 13.377], [7.1, 5.647, 14.29], [6.007, 4.863, 10.729], [6.426, 0.661, 8.645], [5.458, 0.663, 9.887], [9.028, 1.716, 11.63], [10.016, 9.482, 6.634], [9.395, 3.806, 5.57], [8.569, 2.977, 10.672], [9.658, 5.412, 9.981], [7.17, 8.116, 13.011], [0.58, 0.2, 6.451], [3.209, 3.85, 11.09], [1.262, 1.297, 7.454], [8.175, 3.65, 7.883], [7.003, 2.709, 5.643], [6.396, 3.762, 9.596], [4.95, 9.176, 12.085], [0.353, 3.848, 6.294], [1.536, 0.612, 8.882], [5.041, 6.431, 7.361], [10.338, 1.151, 10.859], [3.737, 4.37, 6.524], [4.342, 10.315, 15.217], [5.783, 1.675, 5.953], [3.136, 2.977, 5.959], [8.895, 9.11, 16.963], [4.432, 2.27, 5.226], [5.711, 3.977, 12.07], [7.929, 3.869, 6.296], [3.088, 5.301, 10.298], [1.095, 0.272, 10.412], [6.676, 9.743, 7.91], [6.801, 7.912, 6.168], [5.627, 1.62, 7.587], [6.175, 0.134, 5.511], [4.667, 5.782, 10.483], [0.434, 5.36, 6.911], [0.163, 8.031, 6.217], [10.21, 8.485, 9.382], [0.627, 9.229, 10.463], [5.441, 9.255, 14.645], [3.19, 0.039, 14.042], [0.928, 6.899, 7.123], [2.892, 5.455, 8.701], [7.207, 5.324, 6.186], [4.166, 3.542, 12.375], [0.191, 5.429, 11.291], [1.708, 5.957, 10.908], [1.09, 9.02, 17.05], [10.144, 2.908, 20.227], [1.432, 0.482, 23.822], [10.176, 8.588, 25.832], [6.848, 1.681, 22.144], [8.357, 5.464, 21.779], [3.179, 1.899, 24.305], [8.801, 9.565, 19.78], [3.095, 9.579, 21.949], [6.681, 0.529, 25.776], [10.082, 1.115, 17.469], [10.177, 7.148, 24.308], [10.362, 3.833, 18.282], [3.255, 4.29, 21.932], [6.669, 2.866, 20.371], [4.928, 8.262, 24.018], [1.354, 6.391, 16.525], [1.365, 10.728, 21.674], [2.932, 1.633, 18.552], [4.929, 9.735, 25.406], [8.44, 5.734, 23.822], [3.179, 0.53, 25.778], [8.426, 8.26, 24.02], [3.312, 2.794, 20.07], [5.054, 1.627, 20.342], [10.07, 4.314, 21.742], [6.675, 8.588, 25.834], [4.928, 3.014, 24.014], [6.68, 5.778, 25.777], [4.929, 4.485, 25.405], [1.479, 5.266, 21.797], [3.002, 1.61, 21.876], [10.182, 5.779, 25.782], [3.179, 5.78, 25.78], [3.18, 8.59, 25.832], [8.44, 0.482, 23.822], [1.431, 5.732, 23.822], [10.181, 0.528, 25.78], [10.273, 8.004, 20.5], [4.418, 6.217, 16.272], [8.429, 3.011, 24.02], [3.203, 6.853, 22.159], [10.27, 6.834, 22.175], [1.481, 6.569, 20.221], [1.428, 8.26, 24.021], [4.96, 4.166, 19.981], [3.198, 8.076, 20.505], [3.177, 7.15, 24.307], [6.676, 7.149, 24.308], [1.429, 9.735, 25.407], [6.614, 6.826, 22.207], [10.04, 7.026, 18.606], [1.492, 3.837, 20.237], [4.934, 0.486, 23.821], [10.181, 3.338, 25.829], [8.429, 9.734, 25.407], [6.677, 3.339, 25.831], [1.432, 3.011, 24.018], [1.431, 4.484, 25.407], [8.492, 0.333, 21.666], [3.181, 3.338, 25.831], [6.794, 9.714, 21.771], [4.941, 5.369, 21.805], [6.678, 1.901, 24.306], [8.396, 1.677, 19.992], [10.158, 9.546, 21.902], [8.432, 4.484, 25.406], [4.887, 10.678, 21.68], [4.815, 9.256, 20.188], [10.164, 7.58, 16.622], [10.18, 1.898, 24.305], [4.93, 5.735, 23.82], [8.207, 4.442, 19.843], [1.557, 10.713, 18.172], [2.864, 7.844, 16.588], [6.977, 0.44, 17.5], [9.396, 7.56, 14.723], [6.612, 8.154, 20.432], [0.248, 3.787, 14.811], [1.489, 9.204, 19.987], [3.639, 9.703, 16.509], [3.178, 4.491, 18.287], [4.2, 1.89, 12.54], [5.143, 5.334, 14.772], [8.356, 6.77, 13.501], [7.091, 7.62, 18.448], [0.753, 1.212, 19.981], [8.439, 6.933, 20.419], [5.089, 1.198, 15.521], [1.708, 2.144, 13.382], [8.629, 10.498, 18.072], [8.836, 5.879, 16.801], [6.37, 2.206, 16.587], [3.442, 7.292, 18.48], [7.848, 0.689, 11.928], [6.36, 2.762, 18.292], [0.486, 4.053, 12.07], [5.642, 3.827, 15.706], [9.866, 3.068, 16.472], [4.608, 5.669, 18.455], [5.888, 0.414, 11.785], [4.932, 6.622, 20.192], [8.058, 6.059, 18.469], [6.682, 4.272, 21.915], [3.816, 4.345, 13.734], [6.34, 5.252, 17.95], [10.142, 1.676, 22.148], [4.865, 6.908, 13.584], [1.256, 5.394, 18.396]]}, "run_times": ["melt and quench of 2 cells with the learned potential PET-MAD, 64 runs (180 atoms): 2,372 to 5,645 s each on 4 vCPUs (AMD EPYC, Intel Xeon).", "r²SCAN relaxation, 128 runs (180 atoms): 135 to 1,018 s each on 16 vCPUs (AMD EPYC, Intel Xeon).", "HSE06 single point, 4 runs (180 atoms): 771 to 895 s each on 16 vCPUs (AMD EPYC)."]}